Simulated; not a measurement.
{"step": "MoNI2* → MoI2* + N*", "face": "β-Mo₂N(001)", "about": "Part of a network of reactions for the thermal atomic layer deposition of Mo2N on itself. The slab was cut from the crystal at rev-vdW-DF2's lattice (a = 4.244, c = 7.987 Å), and is 10.3 Å thick, with its lowest 67% of atoms held and Mo and N outermost. In rev-vdW-DF2 it had the lowest surface energy of 12 endings with the film's own formula, of 8 low-index faces that aren't polar, each in its smallest cell. In rev-vdW-DF2's tests of this slab with Cl, CO and an adatom, a finer k-mesh than the energies' moved an energy of adsorption by up to 0.03 eV (1.3%), a wider cell (where the site was the same) by 0.01 eV (0.4%), and more held layers by 0.01 eV (0.6%), where the percentages are of those energies' mean size. In rev-vdW-DF2 3.5% of the bulk crystal's phonon modes are imaginary, down to 125i cm⁻¹, so it may distort, though this slab didn't. By that functional's static energies this ending would take up more N wherever the film is stable, so a lone fragment here binds to a face that would probably be partly covered. Vibrations are taken on a rigid slab, so by the reduced mass the stretch of a bond to one of its N, other than H's, can be a quarter or more too low. The film is taken to be this form of the crystal, though it may grow in another, or be amorphous.", "method": "Plane-wave PAW DFT in our DFT code. rev-vdW-DF2 made the structures and vibrations, from starts that learned potentials proposed, and r²SCAN+rVV10, optB88-vdW and RPBE are single points on those structures. optB88-vdW is close kin to rev-vdW-DF2, so their agreement shows little, and RPBE has no dispersion, so it binds large fragments too weakly. A star marks what is adsorbed. Each fragment is alone in its cell on a clean face, where a film that grows is crowded and rough. Energies are electronic, with no zero-point energy unless they say so. The slab is Mo72N36, with its lowest 72 atoms held, in a cell of 1.08 nm² by 27.5 Å, with a dipole correction. Its k-mesh is 2×2 shifted for structures and 3×3 shifted for energies, which are extrapolated from a Gaussian smearing of 0.2 eV. Each energy had a search for lower electronic states. rev-vdW-DF2's also tested for a magnet, and the other methods have spin only where it found one. Wavenumbers are with the slab held still, so by the reduced mass the stretch of a bond to one of its atoms is too low, by up to about half where that atom is much the lighter. Reactants and products are each at their lowest found, and apart, from runs that aren't among those timed here. Atoms count as bonded within 1.22 times the sum of their covalent radii plus 0.1 Å, and hollows of different stacking aren't told apart.", "search": "The learned potential PET-MAD began 18 scans and 40 guesses with the bonds half made, and refined the lowest, which it also tried at 24 other places. Another learned potential climbed from 32 copies of the lowest tops. DFT tried 3 of the lowest paths, and a lower one may exist. Moves between sites and conformers are taken to be faster than the step. One calculator jumped between all these structures, which is the likely cause of any warning on its trajectory's energy.", "known_errors": ["Against 15 barriers of small molecules on Ru, Rh, Ir and NiAl, derived from measurements (three are those of functionals that match molecular beams, one of them RPBE), the mean absolute error was 0.41 eV (46% of the mean size) in rev-vdW-DF2, 0.50 (55%) in r²SCAN+rVV10, 0.35 (39%) in optB88-vdW and 0.16 (18%) in RPBE. On average rev-vdW-DF2 put the 7 from the gas 0.56 eV (77%) too low, the 5 splittings on the surface 0.29 eV (31%) too low and the 3 recombinations 0.28 eV (22%) too high. In rev-vdW-DF2, 29 differences between them of over 0.2 eV (0.87 on average) were 58% off, and 86% had the right sign. So rev-vdW-DF2 missed our pass mark (0.2 eV and 25%, with differences under 50% off and 85% right in sign). RPBE met it. Trends between faces are barely tested. No measured case had a halogen, a precursor or a large ligand, or was on Mo or a silicide.", "In all 26 whole reactions that were checked against tabulated enthalpies (of metal halides, carbonyls and RuO₄), all four methods put the way from the gaseous precursor to the film too far uphill, by a mean 1.6 to 1.9 eV a molecule (47% to 57% of the mean size). Their spread doesn't show this error, and how it's shared among the steps is unknown.", "A random 162 steps were searched again on PET-MAD alone, about three times as hard and from another seed. In rev-vdW-DF2 its top was over 0.1 eV lower (about 14% of a typical barrier) in 24, and that much higher in 11. Only 10 of the lower ones were converged saddles that lead to the products, and those were at most 0.5 eV lower.", "As a test of the program alone, VASP made r²SCAN+rVV10 single points on the same structures for 1099 steps of smaller fragments without spin. Its barriers differed from our DFT code's by a mean 0.004 eV (0.6% of their mean size), and by at most 0.03."], "outcome": "On the lowest proposed path DFT couldn't converge this step's saddle, so the barrier is only an estimate, which may be too high or too low. The top is no stationary point: DFT relaxed it with its reacting coordinates held where PET-MAD's path was highest, and with springs on any other bond within the adsorbate that was about to part. ", "reaction_energy_eV": {"rev-vdW-DF2": 0.06, "r²SCAN+rVV10": 0.11, "optB88-vdW": 0.06, "RPBE": -0.01, "range": "0.12 eV, of values near zero (0.05 eV without RPBE)", "signs": "too near zero to tell"}, "in_rev-vdW-DF2": {"apart": {"MoNI2*": "Mo to 4 Mo; I to 2 Mo (×2); N to 2 Mo", "MoI2*": "Mo to 3 Mo and 1 N; I to 2 Mo; I to 1 Mo", "N*": "N to 4 Mo"}, "at_the_top": {"bonds_to_the_slab_Å": {"Mo1–N(s)": [1.97], "Mo1–Mo(s)": [2.38, 2.73, 2.79, 3.28], "I2–Mo(s)": [2.85], "I3–Mo(s)": [2.86], "N4–Mo(s)": [2.13, 2.14, 2.14, 2.15, 2.3]}, "own_bonds_Å": {"Mo1–I2": 2.77, "Mo1–I3": 2.76}, "bader_charge_e": -1.47, "bader_charges_e": {"Mo1": 0.69, "I2": -0.42, "I3": -0.42, "N4": -1.32}, "work_function_eV": {"clean": 4.15, "with_it": 4.42}, "d_band_centre_of_the_bonded_atoms_when_clean_eV": -0.32, "largest_move_of_a_slab_atom_Å": 0.42, "wavenumbers_cm-1": "17 32 41 72 90 110 138 195 262 325 413 452"}}, "doubts": ["Some of these results are doubtful; see the notes after them."], "notes_on_the_results": {"doubts": ["MoI2* had the program's warning on its electronic state: density in vacuum."]}, "run_times": ["a search for a fragment's poses with the learned potential PET-MAD (112 atoms): 752 s on 16 vCPUs (Intel Xeon).", "a search for a step's saddles with the learned potential PET-MAD (112 atoms): 2,217 s on 16 vCPUs (Intel Xeon).", "rev-vdW-DF2 search for a saddle and its ends in our DFT code, with the learned potential PET-MAD choosing the steps, 2 runs (112 atoms): 1,676 to 4,919 s each on 16 vCPUs (Intel Xeon).", "rev-vdW-DF2 relaxation of a slab in our DFT code (108 atoms): 56 s on 16 vCPUs (AMD EPYC).", "rev-vdW-DF2 single point on a slab in our DFT code, with a search for lower electronic states, 3 runs (108 to 112 atoms): 31 to 1,487 s each on 16 vCPUs (AMD EPYC, Intel Xeon).", "r²SCAN+rVV10 single point on a slab in our DFT code, with a search for lower electronic states, 2 runs (108 to 112 atoms): 227 to 533 s each on 16 vCPUs (AMD EPYC, Intel Xeon).", "optB88-vdW single point on a slab in our DFT code, with a search for lower electronic states, 2 runs (108 to 112 atoms): 65 to 95 s each on 16 vCPUs (AMD EPYC, Intel Xeon).", "RPBE single point on a slab in our DFT code, with a search for lower electronic states, 2 runs (108 to 112 atoms): 122 to 222 s each on 16 vCPUs (Intel Xeon).", "searches for saddles and their ends with a learned potential, and not DFT (112 atoms): 37 s on one shared H100.", "rev-vdW-DF2 force constants of an adsorbate by finite differences in our DFT code (112 atoms): 2,750 s on 16 vCPUs (Intel Xeon)."]}